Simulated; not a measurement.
{"formula": "Cs2TiBr4F2", "space_group": "C2/m", "property": "effective masses", "method": {"name": "r²SCAN+rVV10 without spin–orbit coupling or phonons, as the bare bands' conductivity masses, averaged over each edge's carriers at 300 K", "program": "The DFT code and BoltzTraP2 26.3.1"}, "notes": ["A carrier's mass is the harmonic mean over directions.", "The distance to the next band is the least at one k-point, among the states within 0.1 eV of the edge.", "Values are capped at 50 mₑ. A heavier mass is only rough, and the interpolation's noise can make it far too light.", "Coordinates of k are in the reciprocal axes of the conventional cell.", "The remaining notes are on the crystal's structure and ground state.", "The gap of a halide in r²SCAN+rVV10 is typically 25 to 35% too narrow, by our tests."], "caution": "Some of these results are doubtful; see the notes after them.", "structure": {"cell": {"a": 12.077, "b": 7.463, "c": 6, "beta": 103.34}, "sites": [["Cs", "4i", 0.327, 0, 0.6588], ["Ti", "2a", 0, 0, 0], ["Br", "8j", 0.0938, 0.2414, 0.8095], ["F", "4i", 0.1237, 0, 0.244]], "relaxed_in": "r²SCAN+rVV10", "starting_structure": "a calculated one from the Alexandria database"}, "values": {"electron_mass_mₑ": 5.0, "electron_masses_by_direction_mₑ": {"along b": 1.8, "at 2° from a": 25, "at 2° from the normal to the ab plane": "over 50"}, "electron_density_of_states_mass_mₑ": 8.7, "effective_density_of_conduction_states_at_300_K_per_cm3": 6.4e+20, "conduction_bottom_at": "zone-boundary point k = (1, 0, −0.5)", "distance_to_the_next_conduction_band_eV": 0.61, "hole_mass_mₑ": 2.3, "hole_masses_by_direction_mₑ": {"along b": 1.0, "at 7° from a": 4.0, "at 7° from the normal to the ab plane": 13}, "hole_density_of_states_mass_mₑ": 4.8, "effective_density_of_valence_states_at_300_K_per_cm3": 2.6e+20, "valence_top_at": "near k = (0, 0, 0.28)", "distance_to_the_next_valence_band_eV": 0.0}, "ground_state": {"method": "r²SCAN+rVV10", "program": "dft", "energy_above_hull_meV_per_atom": 42, "magnetic_order": "none"}, "notes_on_the_results": {"notes": ["Electrons, whose edge lies at the zone-boundary point k = (1, 0, −0.5): 1.79 mₑ along b, 25.4 at 2° from a and 460 at 2° from the normal to the ab plane, with a harmonic mean of 5.00. Their density-of-states mass, with all bands and valleys, is 8.67 mₑ. At the edge's own wavevector, the next band lies 0.76 eV higher. Among the states within 0.1 eV of the edge, that vertical distance falls to about 0.61 eV."], "on_the_method": {"known_error": "We have no test on bands as narrow as its electrons', whose masses depend strongly on the functional, and whose real carriers often hop as small polarons, while in our tests the holes' masses of nine semiconductors were 13% off HSE06's."}}, "run_times": {"this_property": ["r²SCAN+rVV10 single point with band energies, 5 runs (9 atoms, 36 k-points): from 8 s (bands at 67 k-points) to 17 s (bands at 320 k-points) on 16 vCPUs (Intel Xeon), summing to 58 s.", "r²SCAN+rVV10 single point with band energies, 2 runs (9 atoms, 36 k-points): 5 s (bands at 1 k-point) and 11 s (bands at 10 k-points) on 4 vCPUs.", "BoltzTraP2, band interpolation and Boltzmann transport (9 atoms, 5 bands, 593 irreducible k-points): 30 s on 4 vCPUs (Intel Xeon).", "Together these used 19 vCPU-minutes."]}}